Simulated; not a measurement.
{"formula": "FeIn2Te4", "space_group": "I-42m", "property": "relaxed structure and formation energy", "method": {"name": "r²SCAN+rVV10", "program": "dft"}, "notes": ["A learned potential took the relaxation's first steps, and DFT finished it. No distortion of lower symmetry was looked for, except any that an order of spins or orbitals brings, so the crystal may be unstable against one.", "The values with spin–orbit coupling rest on a further run, with no atom moved and the spins started along c. All the others leave it out.", "The hull is built from a list of measured and predicted phases of these elements, in the same method. Most of those were relaxed by a learned potential and then loosely by DFT, which in a few left the potential's cell as it was.", "In our tests the cohesive energies of 22 transition metals missed by 0.4 eV per atom on average, and a compound carries its elements' errors in proportion.", "Its gap is called direct or indirect in the zone of the magnetic cell, which is twice as large as the crystal's primitive cell and folds its bands.", "Without a U, the gap in r²SCAN+rVV10 of a compound with moments on an open d shell can be several times too narrow.", "r²SCAN+rVV10 can choose the wrong magnetic order, or give one to a crystal that really has none."], "structure": {"cell": {"a": 6.184, "c": 12.342}, "sites": [["Fe", "2a", 0, 0, 0], ["In", "4d", 0, 0.5, 0.25], ["Te", "8i", 0.2398, 0.2398, 0.3924]], "relaxed_in": "r²SCAN+rVV10", "before_relaxation": {"source": "a calculated one from the Alexandria database", "space_group": "I-42m", "cell": {"a": 6.318, "c": 12.335}, "sites": [["Fe", "2a", 0, 0, 0], ["In", "4d", 0, 0.5, 0.25], ["Te", "8i", 0.2459, 0.2459, 0.3948]]}}, "values": {"formation_energy_eV_per_atom": -0.301, "energy_above_hull_meV_per_atom": 28, "cohesive_energy_eV_per_atom": 3.19, "band_gap_eV": 0.53, "gap_is_direct": false, "least_direct_gap_eV": 0.63, "density_g_per_cm3": 5.6, "volume_Å3_per_atom": 33.71, "magnetic_order": "antiferromagnetic", "kind_of_order_is_decided_in_this_method": true, "net_moment_μB_per_formula_unit": 0.0, "formation_energy_with_spin_orbit_eV_per_atom": -0.296, "band_gap_with_spin_orbit_eV": 0.53, "dimensions_of_bonding": 3, "is_polar": false, "nearest_neighbours_Å": {"Fe–Te": 2.63, "In–Te": 2.81}, "neighbours": {"Fe": "4 Te at 2.63 Å [FeTe₄ tetrahedron, angles 105 to 119°]", "In": "4 Te at 2.81 Å [InTe₄ tetrahedron, angles 102 to 113°]", "Te": "1 Fe at 2.63 Å and 2 In at 2.81 Å"}, "lowest_mixture_of_other_formulas": [{"formula": "In2Te3", "space_group": "Cc", "share_of_atoms": 0.714, "formation_energy_eV_per_atom": -0.42, "structure_is_from": "our own calculations"}, {"formula": "FeTe", "space_group": "Cmme", "share_of_atoms": 0.286, "formation_energy_eV_per_atom": -0.103, "structure_is_from": "the Materials Project"}], "energy_above_that_mixture_meV_per_atom": 28}, "notes_on_the_results": {"notes": ["Through its 4 Te, Fe shares corners with 8 In. Through its 4 Te, In shares corners with 4 Fe and 4 In (In–Te–In 102°).", "The formation energy is relative to ferromagnetic bcc Fe, fcc In and trigonal Te.", "Another structure of this formula, one built by analogy with a form of MnIn₂Te₄, in space group I-4, lies 7 meV per atom above the crystal.", "The relaxed crystal is itself among the listed phases, one built by analogy with a form of MnIn₂Te₄."], "on_the_method": {"known_error": "On compounds with a large volume per atom in our tests, it missed measured formation enthalpies by 0.06 eV per atom and volumes by 1.7% on average. Its competing phases and elements may have used any of our builds. Put on one zero, their energies agreed within 0.13 meV per atom in nine of ten, but about one magnetic run in fifty ended in another state."}}, "run_times": {"relaxation_and_ground_state": ["The learned potential PET-OMat, first guess at the structure, which DFT may not use (7 atoms): 9 s on 4 vCPUs (AMD EPYC).", "r²SCAN+rVV10 single point, 8 runs: from 7 s (7 atoms, 75 k-points, light settings) to 26 s (7 atoms, 6×6×6 k-mesh, spin-polarised) on 4 vCPUs (AMD EPYC), summing to 2.3 min.", "r²SCAN+rVV10 single point, 3 runs (14 atoms, spin-polarised): from 9 s (64 k-points, light settings) to 24 s (108 k-points) on 16 vCPUs (AMD EPYC), summing to 47 s.", "r²SCAN+rVV10 relaxation (7 atoms, 147 k-points, spin-polarised, 6 steps): 14 s on 16 vCPUs (AMD EPYC).", "r²SCAN+rVV10 single point with band energies, 4 runs (14 atoms, spin-polarised): from 16 s (30 k-points, bands at 11 k-points) to 65 s (108 k-points, bands at 102 k-points) on 16 vCPUs (AMD EPYC), summing to 2.4 min.", "r²SCAN+rVV10+SOC single point with band energies (14 atoms, 30 k-points, bands at 11 k-points): 33 s on 16 vCPUs (AMD EPYC).", "Together these used 73 vCPU-minutes."]}}